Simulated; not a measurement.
{"formula": "C3H10CaCl2N2O4", "space_group": "P-1", "property": "Seebeck coefficient against doping and temperature", "of": {"carriers": "holes"}, "method": {"name": "Boltzmann equation at a constant relaxation time, on HSE06's bands with spin–orbit coupling, as our own script fitted them to its levels and r²SCAN's", "program": "The DFT code and BoltzTraP2 26.3.1", "known_error": "In our only tests with gaps over 1 eV in r²SCAN, on three oxides and TiCoSb, whose gaps reach 2.2 eV, it fell short of all 14 measured coefficients, typically by a third."}, "notes": ["BoltzTraP2 interpolated the bands from 110 k-points that symmetry leaves distinct, and misses further points near the edges by about 2 meV.", "Each mass is that of one parabolic band with as many holes and the same conductivity or Seebeck coefficient.", "The values without an axis are for grains of all orientations side by side. In so low a symmetry the axes are the conductivity's principal ones, which are found anew at each doping and temperature.", "While one sign of carrier conducts, the coefficient depends on how the relaxation time changes with energy, and not on its length. The second set of values has scattering in proportion to the density of states, which in doped crystals missed measurements by more, nearly always falling short, and sometimes had the wrong sign.", "Doping only moves the Fermi level in the static crystal's bands, which is crude at 10²¹ per cm³. Phonon drag and polarons are left out, and whether the crystal can be so doped or so heated isn't calculated.", "The remaining notes are on the crystal's structure and ground state.", "The gap in r²SCAN+rVV10 is typically 20 to 30% too narrow, by our tests."], "caution": "Some of these results are doubtful; see the notes after them.", "values": {"net_doping_per_cm3": [1e+18, 1e+19, 1e+20, 1e+21], "seebeck_coefficient_microvolt_per_K": {"300 K": [690, 492, 294, 104], "600 K": [765, 567, 369, 175], "900 K": [811, 613, 414, 219]}, "seebeck_coefficient_with_scattering_by_density_of_states_microvolt_per_K": {"300 K": [638, 440, 244, 62], "600 K": [725, 527, 329, 135], "900 K": [774, 576, 378, 182]}, "seebeck_coefficient_by_axis_microvolt_per_K": {"best conducting": {"300 K": [684, 486, 289, 98], "600 K": [761, 562, 364, 171], "900 K": [807, 608, 410, 215]}, "second": {"300 K": [687, 489, 291, 96], "600 K": [760, 562, 364, 170], "900 K": [809, 610, 412, 217]}, "third": {"300 K": [718, 520, 323, 134], "600 K": [787, 589, 390, 192], "900 K": [825, 626, 428, 230]}}, "conductivity_over_relaxation_time_1e18_per_ohm_m_s": {"300 K": [0.0037, 0.037, 0.36, 2.5], "600 K": [0.0018, 0.018, 0.18, 1.5], "900 K": [0.0011, 0.011, 0.11, 1.0]}, "conductivity_over_relaxation_time_by_axis_1e18_per_ohm_m_s": {"best conducting": {"300 K": [0.006, 0.06, 0.58, 3.9], "600 K": [0.0028, 0.028, 0.27, 2.2], "900 K": [0.0017, 0.017, 0.17, 1.5]}, "second": {"300 K": [0.0035, 0.035, 0.34, 2.3], "600 K": [0.0016, 0.016, 0.16, 1.3], "900 K": [0.001, 0.01, 0.099, 0.89]}, "third": {"300 K": [0.0017, 0.017, 0.16, 1.3], "600 K": [0.001, 0.01, 0.099, 0.87], "900 K": [0.00069, 0.0069, 0.069, 0.63]}}, "fermi_level_below_the_valence_band_top_eV": {"300 K": [-0.16, -0.1, -0.04, 0.03], "600 K": [-0.38, -0.26, -0.14, -0.02], "900 K": [-0.62, -0.44, -0.26, -0.08]}, "conductivity_mass_in_electron_masses": {"300 K": [7.5, 7.5, 7.9, 11], "600 K": [16, 16, 16, 19], "900 K": [25, 25, 25, 28]}, "seebeck_mass_in_electron_masses": {"300 K": [4.6, 4.6, 4.5, 3.7], "600 K": [4.1, 4.1, 4.1, 3.8], "900 K": [3.9, 3.9, 3.9, 3.8]}, "highest_power_factor_over_relaxation_time_1e10_W_per_m_K2_s": {"300 K": 4.0, "600 K": 4.6, "900 K": 4.8}, "doping_at_that_power_factor_per_cm3": {"300 K": 3e+20, "600 K": 8e+20, "900 K": 1e+21}, "seebeck_coefficient_at_that_power_factor_microvolt_per_K": {"300 K": 194, "600 K": 194, "900 K": 219}, "gap_of_these_bands_eV": 6.67}, "structure": {"cell": {"a": 5.812, "b": 7.642, "c": 11.436, "alpha": 72.19, "beta": 80.92, "gamma": 87.77}, "sites": [["Ca", "1a", 0, 0, 0], ["Ca", "1h", 0.5, 0.5, 0.5], ["C", "2i", 0.0362, 0.7211, 0.704], ["C", "2i", 0.1356, 0.1944, 0.2161], ["C", "2i", 0.2123, 0.5848, 0.7602], ["O", "2i", 0.0971, 0.1792, 0.115], ["O", "2i", 0.1913, 0.6359, 0.3966], ["O", "2i", 0.3149, 0.1011, 0.8382], ["O", "2i", 0.3329, 0.5063, 0.6913], ["N", "2i", 0.2397, 0.5529, 0.8773], ["N", "2i", 0.3278, 0.1315, 0.2626], ["H", "2i", 0.0553, 0.3424, 0.3492], ["H", "2i", 0.0469, 0.696, 0.4189], ["H", "2i", 0.1372, 0.8361, 0.6348], ["H", "2i", 0.1489, 0.6245, 0.9302], ["H", "2i", 0.2102, 0.6626, 0.3064], ["H", "2i", 0.2907, 0.1531, 0.7517], ["H", "2i", 0.3483, 0.1348, 0.3484], ["H", "2i", 0.369, 0.4677, 0.9095], ["H", "2i", 0.4476, 0.0646, 0.2172], ["H", "2i", 0.4373, 0.1766, 0.8496], ["Cl", "2i", 0.2681, 0.7126, 0.1096], ["Cl", "2i", 0.2835, 0.1664, 0.5562]], "relaxed_in": "r²SCAN+rVV10", "starting_structure": "a measured one from the Crystallography Open Database"}, "ground_state": {"method": "r²SCAN+rVV10", "program": "dft", "energy_above_hull_meV_per_atom": 90, "magnetic_order": "none"}, "notes_on_the_results": {"notes": ["The holes are so heavy that they may hop rather than move in bands, which the calculation assumes.", "The bands are r²SCAN's, corrected by a fit to HSE06's own levels at 49 k-points. Near the edges the fit misses a point that is left out of it by about 20 meV, on average.", "The bands have a gap of 6.67 eV, against a gap of 5.55 eV in r²SCAN with spin–orbit coupling.", "Within 0.3 eV of their top, the valence bands have maxima at a point near k = (−0.42, 0.4, 0.33) (2 valleys), at a point near k = (0.44, −0.19, 0.36) (2 valleys, 0.10 eV lower), at Γ (one valley, 0.11 eV lower), at a point near k = (−0.26, 0.52, 0.19) (2 valleys, 0.12 eV lower) and further off at other points. Here k is in the reciprocal axes of the conventional cell. Near the valence band's top the fit misses one of HSE06's own levels by 63 meV, so a valley there may be only the fit's, and the holes' masses and coefficients may be well off. Valleys with a barrier of under 15 meV between them count as one.", "The highest power factor is sought among the dopings of 10¹⁷ to 10²¹ per cm³ that give the coefficient the carriers' own sign, and leave the Fermi level within 0.5 eV of the gap. At 900 K it is still rising at one of those limits.", "The remaining notes are on the crystal's structure and ground state.", "Its volume ends 6% smaller than in the measured structure from which it began. The calculation leaves out thermal and zero-point expansion."]}, "run_times": {"this_property": ["r²SCAN single point, 2 runs (44 atoms): 9 s (24 k-points) and 18 s (90 k-points) on 16 vCPUs (AMD EPYC).", "r²SCAN single point with band energies, 3 runs (44 atoms, 24 k-points): from 11 s (bands at 15 k-points) to 30 s (bands at 109 k-points) on 16 vCPUs (AMD EPYC), summing to 61 s.", "r²SCAN+SOC single point with band energies, 4 runs (44 atoms, 24 k-points): from 59 s (bands at 7 k-points) to 2.6 min (bands at 76 k-points) on 16 vCPUs (Intel Xeon), summing to 6.1 min.", "Gaussian-process model of a hybrid's correction to the bands, 4 runs: 1 to 2 s each on 4 vCPUs (AMD EPYC), summing to 7 s.", "HSE06+SOC single point with band energies, 4 runs (44 atoms, 12 k-points, light settings): from 1.7 min (bands at 12 k-points) to 2.1 min (bands at 9 k-points) on 32 vCPUs (Intel Xeon), summing to 7.8 min.", "BoltzTraP2, band interpolation and Boltzmann transport (44 atoms, 26 bands, 110 irreducible k-points): 6 s on 4 vCPUs (AMD EPYC).", "BoltzTraP2, band interpolation and search for valleys (44 atoms, 26 bands, 110 irreducible k-points): 2 s on 4 vCPUs (AMD EPYC).", "Together these used 6.2 vCPU-hours."]}}